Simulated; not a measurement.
{"formula": "SiC", "crystal": "4H-SiC", "space_group": "P6_3mc", "property": "how much a point defect lowers the lattice thermal conductivity", "of": {"defect": "Ni on C's site", "site": "2a (0, 0, 0.1874)", "charge": 0, "unpaired_electrons": 0, "guest's_distance_from_that_site_in_r²SCAN_Å": 0.3, "masses_amu": {"Ni": 58.7, "C": 12.0}, "1e20_per_cm3_as_percent_of_the_atoms": 0.1}, "series": ["Defects on C's site in 4H-SiC, at a charge of 0, as scatterers of heat", "Ni on C's site in 4H-SiC, at each charge, as a scatterer of heat", "Ni on C's site in different crystals, at a charge of 0, as a scatterer of heat"], "method": {"programs": "VASP 6.6.1 for the forces, phono3py 4.13 for three-phonon scattering and the Boltzmann equation, FourPhonon 1.3 for four-phonon scattering, and our own scripts for the sum over the three lowest branches, isotope scattering (by Tamura's formula), relaxations, force constants and T-matrix", "steps": ["The defect's spin and starting structure were taken from a separate search of ours in VASP, among several structures. By that search's energies in r²SCAN, set against HSE06's band edges, this is its stable charge for Fermi levels from 2.04 to 2.8 eV above the valence-band top, in a gap of 3.14 eV.", "It was relaxed in r²SCAN in supercells of 72 and 256 sites, and from r²SCAN's structure in HSE06 and in PBEsol in 72, each at that method's own lattice constants. Since one k-point can distort a defect in the small supercell, r²SCAN relaxed it there with 3 symmetric ones, and the force that one alone then leaves was taken out of the other two methods' relaxations. Its distances and stretching constants are given for the large supercell in r²SCAN, and for the small one in the other two.", "In each of those, force constants were calculated for the guest and its first neighbours, and for any far-moved or spin-bearing atoms and their neighbours, by moves of ±0.02 Å, with symmetry used for equivalent atoms. In r²SCAN's small supercell that was done for the nearest 18 atoms, out to about the second neighbours, and every method takes the outer ones' part from there. HSE06 and PBEsol take the change from the small supercell to the large one from r²SCAN. Further out, to about 8 Å, the change in the force constants comes from the defect's strain and the pure crystal's third-order constants.", "Each phonon's rate of scattering is the T-matrix's, which holds to all orders for one defect in an endless crystal (after Mingo and others, 2010). It's averaged over the defect's orientations, multiplied by the concentration, and added to the phonon's other rates. A rate that is given for a frequency is a weighted mean over the phonons within about 12% of it, each scaled to it as the fourth power (or within about 20% and as the square, for the pure crystal's). So near a sharp resonance it can be far from the rate at that very frequency. Mass and bonds interfere, so their separate parts don't add up to the whole. A resonance here is a frequency at which one scattering channel's phase shift rises through an odd multiple of π/2, where that channel scatters as strongly as it can. It may be sharp or very broad, and is counted only if the shift goes on by at least 0.1π before it falls back. The shifts are found with the crystal's spectrum smoothed over about 0.2% of its highest frequency, so a resonance that needs a sharper feature of that spectrum, such as a flat band's edge, isn't counted. In 200 tests on coarser grids of frequencies and wavevectors, 96% gave the same result within 3%. In the others the lowest resonance moved by up to 60%, or was found on only one grid.", "The pure crystal was relaxed in each method, at 0 K and with no thermal expansion. HSE06's was relaxed in r²SCAN with the hybrid's change in the forces and stress added, as found in a supercell of 72 atoms.", "Its harmonic force constants come from moving each atom by ±0.02 Å, in r²SCAN in a supercell of 256 atoms. HSE06's and PBEsol's are those, plus the method's own difference from r²SCAN in 72 atoms. Each supercell has one k-point, away from Γ, and a cutoff of 420 eV. The dipoles' long-range part has VASP's Born charges in PBEsol, and the electronic permittivity in r²SCAN from our DFT code. It's multiplied by 1.02 in HSE06 and 0.92 in PBEsol, as fitted to their distant force constants.", "Its third- and fourth-order constants were fitted to the forces in small, randomly shaken supercells, in r²SCAN and in PBEsol. HSE06 has no fit of its own. It takes r²SCAN's, with the third order multiplied by 1.03, the ratio of the two methods' cubic forces in one shaken supercell.", "The conductivity is the lattice's alone, with three-phonon, four-phonon and natural isotope scattering, and is a mean over directions unless one is named. Relaxation times were summed over a mesh of 3,703 wavevectors, except in the three lowest branches, which our own script summed over 6,000 distinct ones that crowd towards Γ. There the three- and four-phonon rates are interpolated, with the three-phonon ones near Γ calculated on meshes two and four times as fine. For longer waves than were calculated, both are taken to fall as the square of the frequency. What the full solution of the Boltzmann equation adds to the relaxation times' result was taken from a mesh of 1,125 wavevectors, and the tunnelling between branches was added."], "known_error": "This method missed our pass mark against measurements at 300 K. For 11 impurities that give few free carriers, r²SCAN's added thermal resistivity is typically off by a factor of 1.6, either way, where the mark was 1.5. The worst three are off by 2.5 to 3, and the conductivity itself typically by 22%. Of 21 pairs of their samples that differ clearly, 15 are in the right order. A twelfth impurity gave no result. The change in the force constants is cut off beyond the nearest atoms, in every method alike. Against r²SCAN's own forces for a frozen sound wave, on ten dopants, that put the bonds' part of the scattering off by about 10% in the middle of the acoustic band, and by a typical factor of 1.5 (2.7 at worst) at the lowest frequencies tested, either way. Against published calculations of 12 defects, r²SCAN's added resistivity is within 40% for nine. For three shallow dopants it's about two to four times smaller than theirs, which we haven't explained."}, "results": {"r²SCAN": {"mean_conductivity_at_300_K_W_per_m_K": {"pure": 412, "1e17 per cm³": 406, "1e18 per cm³": 370, "1e19 per cm³": 259, "1e20 per cm³": 111, "1e21 per cm³": 31.7}, "defects_per_cm3_that_lower_it_by": {"a tenth": 9.8e+17, "half": 2.2e+19}, "with_1e20_defects_per_cm3": {"fall_at_300_K_percent": 73, "added_thermal_resistivity_at_300_K_m_K_per_kW": 6.6, "conductivity_at_300_K_with_part_of_the_scattering_W_per_m_K": {"the change of mass alone": 216, "the change of the bonds alone": 119}, "other_conductivities_W_per_m_K": {"across c, at 300 K": {"pure": 438, "with_defects": 113}, "along c, at 300 K": {"pure": 360, "with_defects": 108}, "at 200 K": {"pure": 898, "with_defects": 160}, "at 400 K": {"pure": 260, "with_defects": 89.0}, "at 600 K": {"pure": 150, "with_defects": 66.2}, "with boundaries that limit free paths to 20 nm, at 300 K": {"pure": 32.1, "with_defects": 21.7}, "with boundaries that limit free paths to 100 nm, at 300 K": {"pure": 93.8, "with_defects": 39.7}, "with boundaries that limit free paths to 1000 nm, at 300 K": {"pure": 233, "with_defects": 59.0}}, "below_which_half_of_the_heat_is_carried_by_relaxation_times_at_300_K": {"frequency_THz": {"pure": 5.1}, "free_path_nm": {"pure": 700}}, "mean_scattering_rates_of_phonons_at_300_K_per_ns": {"2 THz": {"by_the_defects": 2.9, "by_their_mass_alone": 0.22, "by_their_bonds_alone": 2.5, "in_the_pure_crystal": 1.9}, "3 THz": {"by_the_defects": 28, "by_their_mass_alone": 1.3, "by_their_bonds_alone": 22, "in_the_pure_crystal": 6.6}, "4 THz": {"by_the_defects": 400, "by_their_mass_alone": 5.6, "by_their_bonds_alone": 170, "in_the_pure_crystal": 6.6}, "6 THz": {"by_the_defects": 290, "by_their_mass_alone": 76, "by_their_bonds_alone": 230, "in_the_pure_crystal": 22}, "8 THz": {"by_the_defects": 170, "by_their_mass_alone": 130, "by_their_bonds_alone": 210, "in_the_pure_crystal": 30}, "12 THz": {"by_the_defects": 150, "by_their_mass_alone": 53, "by_their_bonds_alone": 140, "in_the_pure_crystal": 100}}}, "lowest_resonance": {"frequency_THz": 4.1}, "the_guest's_neighbours": [{"to": "2 Si", "distance_Å": 2.05, "stretching_constant_eV_per_Å2": 17.1}, {"to": "2 Si", "distance_Å": 2.12, "stretching_constant_eV_per_Å2": 11.8}], "C's_neighbours_in_the_pure_crystal": [{"to": "4 Si", "distance_Å": 1.89, "stretching_constant_eV_per_Å2": 10.1}], "principal_stiffnesses_against_moving_that_atom_alone_eV_per_Å2": {"Ni": [14.1, 19.3, 33.5], "C in the pure crystal": [25.3, 25.3, 25.5]}}, "HSE06": {"mean_conductivity_at_300_K_W_per_m_K": {"pure": 454, "1e17 per cm³": 446, "1e18 per cm³": 399, "1e19 per cm³": 269, "1e20 per cm³": 110, "1e21 per cm³": 30.5}, "defects_per_cm3_that_lower_it_by": {"a tenth": 7.7e+17, "half": 1.8e+19}, "with_1e20_defects_per_cm3": {"fall_at_300_K_percent": 76, "added_thermal_resistivity_at_300_K_m_K_per_kW": 6.9, "conductivity_at_300_K_with_part_of_the_scattering_W_per_m_K": {"the change of mass alone": 230, "the change of the bonds alone": 117}, "other_conductivities_W_per_m_K": {"across c, at 300 K": {"pure": 482, "with_defects": 112}, "along c, at 300 K": {"pure": 396, "with_defects": 107}, "at 200 K": {"pure": 973, "with_defects": 154}, "at 400 K": {"pure": 287, "with_defects": 89.7}, "at 600 K": {"pure": 165, "with_defects": 67.9}, "with boundaries that limit free paths to 20 nm, at 300 K": {"pure": 33.0, "with_defects": 22.2}, "with boundaries that limit free paths to 100 nm, at 300 K": {"pure": 98.2, "with_defects": 40.6}, "with boundaries that limit free paths to 1000 nm, at 300 K": {"pure": 251, "with_defects": 59.3}}, "below_which_half_of_the_heat_is_carried_by_relaxation_times_at_300_K": {"frequency_THz": {"pure": 5.1}, "free_path_nm": {"pure": 820}}, "mean_scattering_rates_of_phonons_at_300_K_per_ns": {"2 THz": {"by_the_defects": 3.7, "by_their_mass_alone": 0.22, "by_their_bonds_alone": 3.3, "in_the_pure_crystal": 1.8}, "3 THz": {"by_the_defects": 40, "by_their_mass_alone": 1.3, "by_their_bonds_alone": 32, "in_the_pure_crystal": 6.0}, "4 THz": {"by_the_defects": 460, "by_their_mass_alone": 5.6, "by_their_bonds_alone": 250, "in_the_pure_crystal": 5.9}, "6 THz": {"by_the_defects": 280, "by_their_mass_alone": 76, "by_their_bonds_alone": 250, "in_the_pure_crystal": 20}, "8 THz": {"by_the_defects": 170, "by_their_mass_alone": 120, "by_their_bonds_alone": 200, "in_the_pure_crystal": 30}, "12 THz": {"by_the_defects": 150, "by_their_mass_alone": 52, "by_their_bonds_alone": 140, "in_the_pure_crystal": 91}}}, "lowest_resonance": {"frequency_THz": 3.8}, "the_guest's_neighbours": [{"to": "2 Si", "distance_Å": 2.04, "stretching_constant_eV_per_Å2": 17.3}, {"to": "2 Si", "distance_Å": 2.12, "stretching_constant_eV_per_Å2": 11.5}], "C's_neighbours_in_the_pure_crystal": [{"to": "4 Si", "distance_Å": 1.88, "stretching_constant_eV_per_Å2": 10.6}], "principal_stiffnesses_against_moving_that_atom_alone_eV_per_Å2": {"Ni": [12.7, 18.4, 33.2], "C in the pure crystal": [26.1, 26.1, 26.2]}}, "PBEsol": {"mean_conductivity_at_300_K_W_per_m_K": {"pure": 415, "1e17 per cm³": 407, "1e18 per cm³": 363, "1e19 per cm³": 247, "1e20 per cm³": 105, "1e21 per cm³": 30.0}, "defects_per_cm3_that_lower_it_by": {"a tenth": 7.4e+17, "half": 1.9e+19}, "with_1e20_defects_per_cm3": {"fall_at_300_K_percent": 75, "added_thermal_resistivity_at_300_K_m_K_per_kW": 7.1, "conductivity_at_300_K_with_part_of_the_scattering_W_per_m_K": {"the change of mass alone": 212, "the change of the bonds alone": 113}, "other_conductivities_W_per_m_K": {"across c, at 300 K": {"pure": 440, "with_defects": 107}, "along c, at 300 K": {"pure": 363, "with_defects": 102}, "at 200 K": {"pure": 888, "with_defects": 148}, "at 400 K": {"pure": 262, "with_defects": 84.6}, "at 600 K": {"pure": 151, "with_defects": 63.1}, "with boundaries that limit free paths to 20 nm, at 300 K": {"pure": 31.6, "with_defects": 21.3}, "with boundaries that limit free paths to 100 nm, at 300 K": {"pure": 92.0, "with_defects": 38.7}, "with boundaries that limit free paths to 1000 nm, at 300 K": {"pure": 230, "with_defects": 56.6}}, "below_which_half_of_the_heat_is_carried_by_relaxation_times_at_300_K": {"frequency_THz": {"pure": 4.9}, "free_path_nm": {"pure": 850}}, "mean_scattering_rates_of_phonons_at_300_K_per_ns": {"2 THz": {"by_the_defects": 3.8, "by_their_mass_alone": 0.25, "by_their_bonds_alone": 3.3, "in_the_pure_crystal": 2.2}, "3 THz": {"by_the_defects": 49, "by_their_mass_alone": 1.6, "by_their_bonds_alone": 30, "in_the_pure_crystal": 6.0}, "4 THz": {"by_the_defects": 380, "by_their_mass_alone": 6.9, "by_their_bonds_alone": 220, "in_the_pure_crystal": 5.8}, "6 THz": {"by_the_defects": 220, "by_their_mass_alone": 100, "by_their_bonds_alone": 240, "in_the_pure_crystal": 23}, "8 THz": {"by_the_defects": 160, "by_their_mass_alone": 93, "by_their_bonds_alone": 170, "in_the_pure_crystal": 35}, "12 THz": {"by_the_defects": 150, "by_their_mass_alone": 50, "by_their_bonds_alone": 130, "in_the_pure_crystal": 100}}}, "lowest_resonance": {"frequency_THz": 3.6}, "the_guest's_neighbours": [{"to": "2 Si", "distance_Å": 2.06, "stretching_constant_eV_per_Å2": 16.5}, {"to": "2 Si", "distance_Å": 2.12, "stretching_constant_eV_per_Å2": 11.4}], "C's_neighbours_in_the_pure_crystal": [{"to": "4 Si", "distance_Å": 1.89, "stretching_constant_eV_per_Å2": 10.2}], "principal_stiffnesses_against_moving_that_atom_alone_eV_per_Å2": {"Ni": [13.0, 17.8, 30.8], "C in the pure crystal": [24.3, 24.3, 24.3]}}}, "agreement": "At 300 K, 1e20 of these defects per cm³ lower the mean conductivity by 73% in r²SCAN, 76% in HSE06 and 75% in PBEsol. So the methods agree closely on the added resistivity, whose largest value is 1.08 times the smallest. Beside that of the C that it replaces, the guest's mean stiffness is 12% lower in r²SCAN, 18% lower in HSE06 and 15% lower in PBEsol. In every method the change of the bonds alone scatters more than that of mass. The lowest resonance is at 4.1 THz in r²SCAN, 3.8 THz in HSE06 and 3.6 THz in PBEsol.", "structure": {"host": {"cell_in_Å": {"r²SCAN": {"a": 3.076, "c": 10.071}, "HSE06": {"a": 3.069, "c": 10.048}, "PBEsol": {"a": 3.079, "c": 10.08}}, "sites_in_r²SCAN": [["Si", "2a", 0.0, 0.0, 0.0], ["Si", "2b", 0.3333, 0.6667, 0.25], ["C", "2a", 0.0, 0.0, 0.1874], ["C", "2b", 0.3333, 0.6667, 0.4381]], "starting_structure": "a calculated one from the Alexandria database"}, "the_guest's_place_in_r²SCAN_as_fractions_of_the_cell": [0.046, 0.095, 0.171], "nearby_atoms_in_r²SCAN_in_Å_from_the_guest_with_x_along_a_and_y_in_the_plane_of_a_and_b": [["Ni", 0.0, 0.0, 0.0], ["Si", 0.06, -0.43, -2.01], ["Si", -0.05, 1.76, 1.05], ["Si", 1.57, -1.18, 0.78], ["Si", -1.57, -1.14, 0.85], ["C", -1.52, 0.61, -2.36], ["C", 1.53, 2.44, 0.19], ["C", 1.57, 0.62, -2.41], ["C", -1.57, 2.48, 0.2], ["C", 3.08, -0.24, 0.16], ["C", -3.08, -0.23, 0.17], ["C", 1.53, -1.13, 2.68], ["C", -1.53, -2.91, 0.17], ["C", -0.01, 1.64, 2.87], ["Si", -1.51, 2.39, -1.7], ["Si", 1.52, 2.39, -1.71], ["C", 0.01, -2.18, -2.49], ["Si", 0.0, -0.21, 3.31], ["C", 1.54, -2.95, 0.15], ["C", -1.55, -1.13, 2.72]]}, "notes": {"on all the methods": ["These values are for this defect alone, spread at random, with no clusters or precipitates. The higher concentrations may be far more than the crystal can dissolve.", "Spin–orbit coupling is left out.", "In r²SCAN, the added resistivity at 1e20 per cm³ changes by 4.6% without the finest mesh of wavevectors, by relaxation times, and by 0.67% if the second neighbours' own force constants come from the strain alone.", "In the small supercell, one k-point leaves a force of up to 0.25 eV/Å in r²SCAN on the structure that was relaxed with several. So the defect feels its periodic images strongly there, and the other methods' differences from r²SCAN are less sure.", "The pure crystal's own force constants and scattering rates were calculated once beforehand, in 392 core-hours, which the runs below leave out."]}, "run_times": ["r²SCAN relaxation in VASP, 3 runs (72 to 256 atoms): 917 to 2,783 s each on 32 vCPUs (AMD EPYC).", "r²SCAN relaxation in VASP (72 atoms): 294 s on 16 vCPUs (Intel Xeon).", "r²SCAN force constants in VASP, 2 runs (72 atoms): 1,447 to 2,530 s each on 16 vCPUs (AMD EPYC, Intel Xeon).", "the change in the force constants, and the supercell's stability, 4 runs: 1 to 3 s each on 4 vCPUs (AMD EPYC, Intel Xeon).", "r²SCAN force constants in VASP, 8 runs (256 atoms): 1,796 to 3,370 s each on 32 vCPUs (AMD EPYC, Intel Xeon).", "the T-matrix, and the Boltzmann equation in phono3py, 3 runs: 308 to 348 s each on 16 vCPUs (AMD EPYC, Intel Xeon).", "the scattering's phase shifts, for any resonances, 3 runs: 56 to 98 s each on 16 vCPUs (AMD EPYC).", "HSE06 relaxation in VASP (72 atoms): 475 s on 16 vCPUs (AMD EPYC).", "HSE06 force constants in VASP, 2 runs (72 atoms): 1,699 to 2,628 s each on 16 vCPUs (AMD EPYC).", "PBEsol relaxation in VASP (72 atoms): 91 s on 16 vCPUs (AMD EPYC).", "PBEsol force constants in VASP (72 atoms): 916 s on 16 vCPUs (AMD EPYC)."]}